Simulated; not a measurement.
{"formula": "Fe6ZnP4", "space_group": "Amm2", "property": "magnetic moments under pressure", "method": {"name": "r²SCAN, from cells of slightly less and more volume with the shape and atoms relaxed, at 0 K", "program": "dft", "known_error": "In our tests of r²SCAN on three strongly magnetic metals, the net moment's fall with pressure was within 12% of the measured one in two of them, but three times too small in YFe₂, and in 29 crystals whose d ln m/d ln V was 1 or more, another meta-GGA found no magnetic order in half, and typically differed by a factor of two in the rest."}, "notes": ["The remaining notes are on the crystal's structure and ground state.", "r²SCAN puts the magnetic metals Cr, Fe and Co too low in energy beside many of their compounds, so one that has been made can seem unstable, most of all where that element is among its competing phases.", "r²SCAN can give a metal moments that are too large, or that the real one lacks, and can choose the wrong order."], "caution": "The crystal's structure or ground state is in some doubt; see the notes after the results.", "structure": {"cell": {"a": 3.236, "b": 6.714, "c": 11.943}, "sites": [["Fe", "2a", 0, 0, 0], ["Fe", "2b", 0.5, 0, 0.3392], ["Fe", "4d", 0, 0.2022, 0.8112], ["Fe", "4e", 0.5, 0.2113, 0.1366], ["Zn", "2a", 0, 0, 0.5484], ["P", "2a", 0, 0, 0.1979], ["P", "2b", 0.5, 0, 0.7217], ["P", "4e", 0.5, 0.2319, 0.9548]], "relaxed_in": "r²SCAN", "starting_structure": "a calculated one from the Alexandria database"}, "values": {"log_moment_slope_with_log_volume": 2.69, "hydrostatic_bulk_modulus_GPa": 119}, "ground_state": {"method": "r²SCAN", "program": "dft", "energy_above_hull_meV_per_atom": 90, "magnetic_order": "ferrimagnetic", "kind_of_order_is_decided_in_this_method": false}, "notes_on_the_results": {"notes": ["With 2% less and more volume (steps of 0.02 in ln V), and the shape and atoms relaxed, in the same magnetic order, the pressure changes by +2.44 and −2.31 GPa, which is a bulk modulus of 119 GPa. Each 1% of volume changes a by 0.51%, b by 0.16% and c by 0.33%.", "The integral of the spin density's size, which is 1.16 μB per atom, changes by −5.53% when squeezed and by +5.21% when stretched, so d ln m/d ln V is 2.69. The net moment changes by −0.205 and +0.127 μB per formula unit.", "The remaining notes are on the crystal's structure and ground state.", "The crystal's relaxation began in space group P-6m2 with 11 atoms in the primitive cell, and didn't keep that symmetry.", "The magnetic order is undecided, since the lowest states are too close to rank with confidence."]}, "run_times": {"this_property": ["r²SCAN relaxation in a fixed cell, 8 runs (11 atoms, 660 k-points, spin-polarised): from 32 s (2 steps) to 1.9 min (6 steps) on 16 vCPUs, summing to 7.5 min."]}}